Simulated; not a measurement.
{"formula": "BaIr4S8", "space_group": "C2/m", "property": "dielectric response", "method": {"name": "r²SCAN perturbation theory, at 0 K", "program": "dft", "known_error": "In our tests against measurements, in r²SCAN, electronic permittivities over 5, in transition metals' compounds, were typically 16% too high (12 crystals), and static ones under 20 in those compounds were 13% off (10, mostly measured at room temperature)."}, "notes": ["In our tests on crystals that have gaps under 1.5 eV and no Pb or Bi, the electronic permittivity was up to 40% off.", "The indices and the reflectance, at normal incidence, hold well below the gap and above the vibrations, and the polarisability is by Clausius and Mossotti's relation. A single permittivity is a mean over directions, and the single index and the reflectance follow from the mean electronic permittivity. The principal indices are listed lowest first, and the birefringence is their spread.", "Tensors have x along a and y in the plane of a and b, and a Born tensor is that of the atom at its site's listed position, with a row for each direction of the field. An element's sites are numbered in the structure's order.", "The listed frequencies are harmonic, at Γ and transverse, with each degenerate set given once. Stability away from Γ wasn't calculated.", "The values leave out spin–orbit coupling.", "The remaining notes are on the crystal's structure and ground state.", "The gap in r²SCAN is typically 20 to 30% too narrow, by our tests."], "caution": "Some of these results are doubtful; see the notes after them.", "structure": {"cell": {"a": 15.326, "b": 3.638, "c": 11.002, "beta": 128.4}, "sites": [["Ba", "2a", 0, 0, 0], ["Ir", "4i", 0.1324, 0, 0.4658], ["Ir", "4i", 0.3357, 0, 0.1819], ["S", "4i", 0.0477, 0, 0.761], ["S", "4i", 0.2954, 0, 0.9309], ["S", "4i", 0.3341, 0, 0.6493], ["S", "4i", 0.3949, 0, 0.4291]], "relaxed_in": "r²SCAN", "starting_structure": "a calculated one from the Alexandria database"}, "values": {"static_permittivity": 18.1, "electronic_permittivity": 11.8, "ionic_permittivity": 6.27, "refractive_index": 3.43, "principal_refractive_indices": [3.287, 3.489, 3.517], "birefringence": 0.23, "reflectance_below_the_gap": 0.301, "electronic_polarisability_Å3_per_formula_unit": 44.9, "static_permittivity_tensor": [[16.1, 0, 2.8], [0, 16.8, 0], [2.8, 0, 21.4]], "electronic_permittivity_tensor": [[11.4, 0, 0.7], [0, 12.4, 0], [0.7, 0, 11.6]], "born_charges_e": [{"site": "Ba", "mean": 3.24, "tensor": [[3.91, 0, -0.41], [0, 2.39, 0], [0.11, 0, 3.44]]}, {"site": "Ir1", "mean": -1.29, "tensor": [[-1.38, 0, 0.12], [0, -0.37, 0], [-0.08, 0, -2.13]]}, {"site": "Ir2", "mean": -1.13, "tensor": [[-1.68, 0, -0.29], [0, -0.58, 0], [-0.13, 0, -1.12]]}, {"site": "S1", "mean": 0.65, "tensor": [[0.25, 0, -0.16], [0, 0.65, 0], [-0.04, 0, 1.04]]}, {"site": "S2", "mean": -0.9, "tensor": [[-0.91, 0, -0.01], [0, -1.01, 0], [-0.28, 0, -0.78]]}, {"site": "S3", "mean": -0.98, "tensor": [[-0.64, 0, 0.19], [0, -1.44, 0], [0.03, 0, -0.84]]}, {"site": "S4", "mean": 2.02, "tensor": [[2.41, 0, 0.36], [0, 1.55, 0], [0.44, 0, 2.11]]}], "infrared_active_frequencies_cm-1": [47, 48, 90, 94, 121, 138, 245, 263, 270, 311, 311, 323, 329, 344, 351, 363, 442, 448], "permittivity_that_each_adds": [2.91, 1.18, 0.85, 0.0, 0.29, 0.08, 0.34, 0.09, 0.11, 0.08, 0.13, 0.0, 0.03, 0.02, 0.05, 0.0, 0.06, 0.06], "other_optical_frequencies_cm-1": [100, 117, 125, 131, 158, 170, 281, 286, 298, 302, 326, 327, 343, 352, 363, 373, 424, 467], "highest_polar_longitudinal_frequency_cm-1": 452}, "ground_state": {"method": "r²SCAN", "program": "dft", "energy_above_hull_meV_per_atom": 0, "magnetic_order": "none"}, "notes_on_the_results": {"notes": ["The k-mesh may be coarse for the vibrations. It wasn't refined further, since a small error in their forces would change the static permittivity by under 4%.", "The least direct gap is only 1.18 eV in r²SCAN, whose gaps are usually too narrow, so the electronic permittivity and the figures that grow with it may be too large. In our tests r²SCAN's ε∞ was 7% above measurement in GaAs, but 29% in Cu₂O, whose band edge has d states.", "Of the 6.27 that the ions add to the mean permittivity, 2.91 comes from the vibration at 47 cm⁻¹ (kinetic energy 87% Ba), 1.18 from that at 48 cm⁻¹ (87% Ba) and 0.85 from that at 90 cm⁻¹ (69% Ba and 24% Ir). The polar vibrations' mean frequency, weighted by what each adds and taken over inverse squares, is 56 cm⁻¹.", "The lowest optical vibration's kinetic energy is 87% Ba, and the highest one's 98% S.", "The structure's symmetry forbids piezoelectricity."]}, "run_times": {"this_property": ["r²SCAN DFPT Γ-point phonons, permittivity and Born charges with their ground state (13 atoms, 96 k-points, further k-points of its own for the field's response): 67 s on 16 vCPUs (Intel Xeon)."]}}